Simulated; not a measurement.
{"material": "Si/Si₀.₂₅Ge₀.₇₅ on Si₀.₂₅Ge₀.₇₅(001)", "family": "junctions of silicon, germanium and tin", "design": {"substrate": "Si0.25Ge0.75", "face": "001", "first": "Si", "second": "Si0.25Ge0.75"}, "junction": "Si/Si₀.₂₅Ge₀.₇₅ on Si₀.₂₅Ge₀.₇₅(001)", "substrate": "Si0.25Ge0.75", "face": "001", "method": "VASP. Each layer is strained to the substrate's lattice and relaxed in r²SCAN+rVV10. Its band edges are HSE06's, plus the shift that spin–orbit coupling gives the valence edge in r²SCAN. A superlattice of the two, relaxed in r²SCAN, lines them up. An alloy's conduction edge is the centre of its lowest unfolded valley. Its valence edge comes from the centre of its cell's three top levels, split again by the standard three-band formula, with its parents' calculated splitting under this strain and the cell's own strength of spin–orbit coupling.", "check_against_measurements": {"summary": "Against 19 measured junctions on (001), the barrier for holes missed by 0.10 eV on average, which passed narrowly. Most were measured by only one laboratory each, 17 have pure silicon as one side, and only three differ in tin, by up to 10%. The four barriers for electrons all join silicon to alloys with at most 35% germanium, so those in germanium-rich or tin alloys are unchecked, as are junctions of germanium with its tin alloys, the (110) face and the gaps.", "properties": {"barrier for holes": {"bar": "met", "least_change_taken_as_resolved": "0.2 eV"}, "barrier for electrons": {"bar": "missed, with only four measured junctions against the six needed, though those were 0.05 eV off on average", "least_change_taken_as_resolved": "0.2 eV"}}}, "limits": "The atoms are at rest and the interfaces abrupt. Each layer is taken as coherent and uniform, whether or not it could be grown so. This method's gaps are mostly too small, by up to about 0.3 eV in cubic III–V compounds, 0.5 in cubic II–VI ones and 0.9 in ZnO, so it can close a narrow gap that is really open. Against the centre of the top levels in cells of 256 atoms, in r²SCAN without spin–orbit coupling, an alloy's valence edge was mostly within 0.04 eV, but up to 0.12 too low in alloys of very unlike anions, whose highest, partly localised level lay up to 0.18 above it. The small cell also mixes the valleys, so the conduction edge can lie 0.3 eV above the cell's lowest level, and is then uncertain by about 0.1.", "definition": "A barrier is the step in energy that a carrier meets in passing from the first layer into the second, as the mean of the superlattice's two interfaces. For electrons it is the second layer's conduction edge less the first's, and for holes the first layer's valence edge less the second's.", "barriers_eV": {"HSE06": {"electrons": 0.693, "holes": -0.319}, "HSE06 with spin–orbit coupling": {"electrons": 0.693, "holes": -0.396}}, "alignment_as_calculated": "of type II, with electrons in the first layer and holes in the second, whose edges lie 0.23 eV apart", "first_layer": {"material": "Si", "cell": "four atoms", "unstrained_a_by_Vegards_law_A": 5.432, "mean_strain_in_plane_percent": 3.02, "strain_along_growth_axis_percent": -2.31, "mean_tensile_stress_in_plane_GPa": 5.1, "mean_bond_lengths_A": {"Si–Si": 2.382}, "band_gap_eV": {"HSE06": 0.628, "HSE06 with spin–orbit coupling": 0.627}, "HSE06_valleys_above_conduction_edge_eV": {"Δ": [0.49, 0.49, -0.0], "X": [0.63, 0.63, 0.2], "L": [1.12, 1.12, 1.12, 1.12], "Γ": [2.3]}, "r2SCAN_splitting_of_top_two_valence_bands_eV": 0.356, "structure_before_relaxing": {"cell_A": [[3.957, 0.0, 0.0], [0.0, 3.957, 0.0], [0.0, 0.0, 5.282]], "symbols": ["Si", "Si", "Si", "Si"], "positions_A": [[0.0, 0.0, 0.66], [1.978, 0.0, 1.981], [1.978, 1.978, 3.301], [0.0, 1.978, 4.622]]}, "structure_after_relaxing": {"cell_A": [[3.957, 0.0, 0.0], [0.0, 3.957, 0.0], [0.0, 0.0, 5.306]], "symbols": ["Si", "Si", "Si", "Si"], "positions_A": [[-0.0, 0.0, 0.663], [1.978, -0.0, 1.99], [1.978, 1.978, 3.316], [0.0, 1.978, 4.643]]}}, "second_layer": {"material": "Si0.25Ge0.75", "cell": "one special quasirandom structure of 32 atoms", "unstrained_a_by_Vegards_law_A": 5.596, "mean_strain_in_plane_percent": 0.0, "strain_along_growth_axis_percent": -0.19, "mean_tensile_stress_in_plane_GPa": 0.2, "mean_bond_lengths_A": {"Ge–Ge": 2.441, "Si–Ge": 2.403, "Si–Si": 2.367}, "band_gap_eV": {"HSE06": 1.003, "HSE06 with spin–orbit coupling": 0.925}, "HSE06_valleys_above_conduction_edge_eV": {"Δ": [0.05, 0.04, 0.0], "X": [0.18, 0.15, 0.09], "L": [0.11, 0.12, 0.1, 0.13], "Γ": [0.69]}, "splitting_of_top_two_valence_bands_from_its_parents_under_this_strain_eV": 0.0, "small_cells_own_highest_level_above_the_valence_edge_eV": 0.003, "structure_before_relaxing": {"cell_A": [[7.914, 0.0, 0.0], [0.0, 7.914, 0.0], [0.0, 0.0, 11.192]], "symbols": ["Ge", "Ge", "Ge", "Ge", "Si", "Ge", "Ge", "Ge", "Ge", "Ge", "Ge", "Ge", "Si", "Si", "Ge", "Ge", "Ge", "Ge", "Ge", "Si", "Ge", "Ge", "Ge", "Ge", "Ge", "Ge", "Si", "Ge", "Si", "Ge", "Si", "Si"], "positions_A": [[0.0, 0.0, 0.7], [1.978, 0.0, 2.098], [1.978, 1.978, 3.498], [0.0, 1.978, 4.896], [0.0, 0.0, 6.296], [1.978, 0.0, 7.694], [1.978, 1.978, 9.094], [0.0, 1.978, 10.492], [0.0, 3.957, 0.7], [1.978, 3.957, 2.098], [1.978, 5.935, 3.498], [0.0, 5.935, 4.896], [0.0, 3.957, 6.296], [1.978, 3.957, 7.694], [1.978, 5.935, 9.094], [0.0, 5.935, 10.492], [3.957, 0.0, 0.7], [5.935, 0.0, 2.098], [5.935, 1.978, 3.498], [3.957, 1.978, 4.896], [3.957, 0.0, 6.296], [5.935, 0.0, 7.694], [5.935, 1.978, 9.094], [3.957, 1.978, 10.492], [3.957, 3.957, 0.7], [5.935, 3.957, 2.098], [5.935, 5.935, 3.498], [3.957, 5.935, 4.896], [3.957, 3.957, 6.296], [5.935, 3.957, 7.694], [5.935, 5.935, 9.094], [3.957, 5.935, 10.492]]}, "structure_after_relaxing": {"cell_A": [[7.914, 0.0, 0.0], [0.0, 7.914, 0.0], [0.0, 0.0, 11.171]], "symbols": ["Ge", "Ge", "Ge", "Ge", "Si", "Ge", "Ge", "Ge", "Ge", "Ge", "Ge", "Ge", "Si", "Si", "Ge", "Ge", "Ge", "Ge", "Ge", "Si", "Ge", "Ge", "Ge", "Ge", "Ge", "Ge", "Si", "Ge", "Si", "Ge", "Si", "Si"], "positions_A": [[-0.004, -0.005, 0.7], [1.989, -0.004, 2.1], [2.006, 1.983, 3.525], [-0.0, 1.983, 4.945], [-0.008, -0.012, 6.29], [1.959, -0.006, 7.651], [1.974, 2.008, 9.035], [-0.0, 1.987, 10.468], [-0.008, 3.963, 0.706], [1.984, 3.962, 2.094], [1.974, 5.932, 3.51], [-0.024, 5.93, 4.917], [0.017, 3.968, 6.311], [1.984, 3.962, 7.631], [2.005, 5.904, 9.051], [-0.023, 5.928, 10.438], [3.963, -0.035, 0.668], [5.927, -0.027, 2.13], [5.909, 1.987, 3.533], [3.957, 2.009, 4.921], [3.965, 0.02, 6.262], [5.955, -0.028, 7.68], [5.94, 1.983, 9.057], [3.958, 1.982, 10.46], [3.967, 3.992, 0.674], [5.931, 3.985, 2.125], [5.938, 5.928, 3.517], [3.979, 5.905, 4.894], [3.938, 3.94, 6.284], [5.928, 3.983, 7.657], [5.91, 5.93, 9.072], [3.979, 5.932, 10.431]]}}, "superlattice_before_relaxing": {"cell_A": [[7.914, 0.0, 0.0], [0.0, 7.914, 0.0], [0.0, 0.0, 32.676]], "symbols": ["Si", "Si", "Si", "Si", "Si", "Si", "Si", "Si", "Si", "Si", "Si", "Si", "Si", "Si", "Si", "Si", "Si", "Si", "Si", "Si", "Si", "Si", "Si", "Si", "Si", "Si", "Si", "Si", "Si", "Si", "Si", "Si", "Si", "Si", "Si", "Si", "Si", "Si", "Si", "Si", "Si", "Si", "Si", "Si", "Si", "Si", "Si", "Si", "Ge", "Ge", "Ge", "Ge", "Si", "Ge", "Ge", "Ge", "Ge", "Ge", "Ge", "Ge", "Si", "Si", "Ge", "Ge", "Ge", "Ge", "Ge", "Si", "Ge", "Ge", "Ge", "Ge", "Ge", "Ge", "Si", "Ge", "Si", "Ge", "Si", "Si", "Ge", "Ge", "Ge", "Ge", "Ge", "Ge", "Ge", "Ge", "Ge", "Ge", "Ge", "Si", "Ge", "Ge", "Si", "Ge"], "positions_A": [[0.0, 0.0, 0.663], [1.978, 0.0, 1.99], [1.978, 1.978, 3.316], [0.0, 1.978, 4.643], [0.0, 0.0, 5.97], [1.978, 0.0, 7.296], [1.978, 1.978, 8.623], [0.0, 1.978, 9.949], [0.0, 0.0, 11.276], [1.978, 0.0, 12.602], [1.978, 1.978, 13.929], [0.0, 1.978, 15.256], [0.0, 3.957, 0.663], [1.978, 3.957, 1.99], [1.978, 5.935, 3.316], [0.0, 5.935, 4.643], [0.0, 3.957, 5.97], [1.978, 3.957, 7.296], [1.978, 5.935, 8.623], [0.0, 5.935, 9.949], [0.0, 3.957, 11.276], [1.978, 3.957, 12.602], [1.978, 5.935, 13.929], [0.0, 5.935, 15.256], [3.957, 0.0, 0.663], [5.935, 0.0, 1.99], [5.935, 1.978, 3.316], [3.957, 1.978, 4.643], [3.957, 0.0, 5.97], [5.935, 0.0, 7.296], [5.935, 1.978, 8.623], [3.957, 1.978, 9.949], [3.957, 0.0, 11.276], [5.935, 0.0, 12.602], [5.935, 1.978, 13.929], [3.957, 1.978, 15.256], [3.957, 3.957, 0.663], [5.935, 3.957, 1.99], [5.935, 5.935, 3.316], [3.957, 5.935, 4.643], [3.957, 3.957, 5.97], [5.935, 3.957, 7.296], [5.935, 5.935, 8.623], [3.957, 5.935, 9.949], [3.957, 3.957, 11.276], [5.935, 3.957, 12.602], [5.935, 5.935, 13.929], [3.957, 5.935, 15.256], [7.91, 7.909, 16.619], [1.989, 7.91, 18.019], [2.006, 1.983, 19.444], [7.913, 1.983, 20.863], [7.906, 7.902, 22.208], [1.959, 7.908, 23.57], [1.974, 2.008, 24.954], [7.914, 1.987, 26.387], [7.906, 3.963, 16.625], [1.984, 3.962, 18.013], [1.974, 5.932, 19.429], [7.89, 5.93, 20.836], [0.017, 3.968, 22.23], [1.984, 3.962, 23.55], [2.005, 5.904, 24.97], [7.891, 5.928, 26.357], [3.963, 7.879, 16.587], [5.927, 7.887, 18.049], [5.909, 1.987, 19.452], [3.957, 2.009, 20.84], [3.965, 0.02, 22.181], [5.955, 7.886, 23.599], [5.94, 1.983, 24.976], [3.958, 1.982, 26.378], [3.967, 3.992, 16.593], [5.931, 3.985, 18.044], [5.938, 5.928, 19.436], [3.979, 5.905, 20.813], [3.938, 3.94, 22.203], [5.928, 3.983, 23.576], [5.91, 5.93, 24.991], [3.979, 5.932, 26.35], [7.91, 7.909, 27.79], [1.989, 7.91, 29.19], [2.006, 1.983, 30.616], [7.913, 1.983, 32.035], [7.906, 3.963, 27.796], [1.984, 3.962, 29.184], [1.974, 5.932, 30.6], [7.89, 5.93, 32.007], [3.963, 7.879, 27.758], [5.927, 7.887, 29.22], [5.909, 1.987, 30.623], [3.957, 2.009, 32.011], [3.967, 3.992, 27.764], [5.931, 3.985, 29.215], [5.938, 5.928, 30.607], [3.979, 5.905, 31.985]]}, "superlattice_after_relaxing": {"cell_A": [[7.914, 0.0, 0.0], [0.0, 7.914, 0.0], [0.0, 0.0, 32.676]], "symbols": ["Si", "Si", "Si", "Si", "Si", "Si", "Si", "Si", "Si", "Si", "Si", "Si", "Si", "Si", "Si", "Si", "Si", "Si", "Si", "Si", "Si", "Si", "Si", "Si", "Si", "Si", "Si", "Si", "Si", "Si", "Si", "Si", "Si", "Si", "Si", "Si", "Si", "Si", "Si", "Si", "Si", "Si", "Si", "Si", "Si", "Si", "Si", "Si", "Ge", "Ge", "Ge", "Ge", "Si", "Ge", "Ge", "Ge", "Ge", "Ge", "Ge", "Ge", "Si", "Si", "Ge", "Ge", "Ge", "Ge", "Ge", "Si", "Ge", "Ge", "Ge", "Ge", "Ge", "Ge", "Si", "Ge", "Si", "Ge", "Si", "Si", "Ge", "Ge", "Ge", "Ge", "Ge", "Ge", "Ge", "Ge", "Ge", "Ge", "Ge", "Si", "Ge", "Ge", "Si", "Ge"], "positions_A": [[-0.004, -0.001, 0.699], [1.982, -0.001, 2.004], [1.978, 1.978, 3.329], [0.003, 1.978, 4.657], [0.001, -0.003, 5.976], [1.978, -0.002, 7.301], [1.978, 1.978, 8.622], [0.0, 1.978, 9.945], [0.001, 0.0, 11.268], [1.979, 0.001, 12.593], [1.979, 1.976, 13.924], [-0.008, 1.975, 15.231], [-0.005, 3.956, 0.696], [1.982, 3.956, 2.002], [1.983, 5.934, 3.327], [0.0, 5.935, 4.648], [0.001, 3.958, 5.976], [1.978, 3.957, 7.301], [1.978, 5.935, 8.624], [0.001, 5.935, 9.947], [0.001, 3.956, 11.27], [1.978, 3.955, 12.597], [1.977, 5.938, 13.917], [-0.001, 5.94, 15.236], [3.961, 0.022, 0.683], [5.933, 0.007, 2.013], [5.936, 1.978, 3.341], [3.955, 1.978, 4.657], [3.956, -0.001, 5.979], [5.936, -0.001, 7.3], [5.936, 1.978, 8.622], [3.957, 1.979, 9.945], [3.956, -0.0, 11.268], [5.935, -0.001, 12.588], [5.934, 1.977, 13.909], [3.965, 1.977, 15.236], [3.962, 3.933, 0.679], [5.933, 3.949, 2.012], [5.931, 5.934, 3.328], [3.957, 5.935, 4.656], [3.956, 3.957, 5.979], [5.936, 3.957, 7.3], [5.936, 5.934, 8.624], [3.956, 5.934, 9.946], [3.956, 3.956, 11.271], [5.936, 3.958, 12.591], [5.937, 5.937, 13.914], [3.958, 5.937, 15.229], [7.905, 7.918, 16.611], [1.982, 7.924, 18.021], [1.999, 1.985, 19.456], [7.911, 1.985, 20.874], [7.905, 7.9, 22.208], [1.959, 7.908, 23.568], [1.973, 2.011, 24.949], [7.915, 1.992, 26.389], [7.908, 3.954, 16.592], [1.975, 3.949, 18.009], [1.972, 5.932, 19.414], [7.89, 5.93, 20.83], [0.017, 3.972, 22.23], [1.985, 3.964, 23.546], [2.006, 5.903, 24.967], [7.891, 5.924, 26.355], [3.966, 7.912, 16.603], [5.931, 7.894, 18.057], [5.915, 1.993, 19.455], [3.959, 2.012, 20.838], [3.966, 0.019, 22.176], [5.955, 7.885, 23.599], [5.941, 1.985, 24.976], [3.956, 1.984, 26.375], [3.963, 3.96, 16.597], [5.939, 3.981, 18.033], [5.94, 5.925, 19.427], [3.978, 5.903, 20.802], [3.938, 3.942, 22.199], [5.927, 3.986, 23.574], [5.91, 5.929, 24.99], [3.979, 5.93, 26.345], [7.912, 7.907, 27.783], [1.99, 7.905, 29.184], [2.014, 1.977, 30.607], [7.916, 1.976, 32.007], [7.905, 3.965, 27.807], [1.992, 3.966, 29.191], [1.98, 5.937, 30.61], [7.884, 5.937, 32.002], [3.961, 7.877, 27.749], [5.926, 7.885, 29.205], [5.901, 1.974, 30.616], [3.957, 1.976, 32.019], [3.967, 3.995, 27.762], [5.923, 3.986, 29.224], [5.933, 5.94, 30.605], [3.986, 5.937, 32.004]]}, "run_times": ["r²SCAN+rVV10 relaxation of a strained layer in VASP, 2 runs (4 to 32 atoms): 34 to 1,491 s each on 16 vCPUs (AMD EPYC).", "r²SCAN and HSE06 levels of a strained layer in VASP, 2 runs (4 to 32 atoms): 13 to 3,359 s each on 16 vCPUs (AMD EPYC).", "r²SCAN levels of a strained layer, without and with spin–orbit coupling, in VASP, 2 runs (4 to 32 atoms): 20 to 682 s each on 16 vCPUs (AMD EPYC, Intel Xeon).", "r²SCAN relaxation of the superlattice in VASP (96 atoms): 639 s on 60 vCPUs (AMD EPYC)."]}